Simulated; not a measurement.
{"formula": "Ga2O3", "space_group": "C2/m", "property": "point defect", "of": {"defect": "interstitial N"}, "method": {"name": "HSE06 supercell at one k-point, with the atoms relaxed from where r²SCAN left them after a search in PBEsol, and corrected for its size, with r²SCAN's changes of energy in a larger supercell of 160 atoms", "program": "VASP 6.6.1, with our DFT code for the band gap and the permittivities, and pydefect 0.10.1 for the correction", "known_error": "This sort of defect wasn't checked systematically, but donors' levels deeper than 0.1 eV were 0.3 eV from measured ones on average, and anion vacancies' 0.5 eV; those tests had no larger supercell and no relaxation in the hybrid. This method failed a later check on impurities of many sorts, though it would have passed without the cases in Ge. It missed 11 of 52 measured levels, and we allowed at most a fifth. With each missed one put at a band edge, it was off by 17% of the gap on average, and a guess of mid-gap by 24%. That leaves out 54 more, which it hadn't settled or hadn't been run for. Of the 33 in hosts other than Ge it missed 2, and was off by 9%, against that guess's 24%."}, "notes": ["Charges from +3 to −3 were calculated, in a supercell of 80 atoms whose images lie 9.5 Å apart. There, at one mean-value k-point, away from Γ, VASP relaxed 55 defect structures with PBEsol, and then, with r²SCAN, the best at each charge that the defect held. A relaxation stops, often at its first step in the second functional, once it is predicted to gain under 4 meV more in the first or 8 meV in the second, and that gain is counted. One that runs out of steps may have up to 50 meV left. The size correction (after Kumagai and Oba) uses a static permittivity of 10.0 to 12.4 by axis.", "The search stops at a charge of +3, though the defect has more electrons to lose. So a level may be missing where the Fermi level is low.", "Each charge's spin was chosen at a k-point that splits degenerate levels, and in PBEsol unless another came close there, so a higher one may be the true one. Only its likeliest places were calculated, so a lower one may have been missed. Only the nearest neighbours are listed, so longer bonds may be left out.", "The remaining notes are on the crystal's structure and ground state.", "The gap in r²SCAN is typically 20 to 30% too narrow, by our tests."], "caution": "Some of these results are doubtful; see the notes after them.", "structure": {"cell": {"a": 12.255, "b": 3.039, "c": 5.808, "beta": 103.81}, "sites": [["Ga", "4i", 0.0905, 0, 0.2948], ["Ga", "4i", 0.3413, 0, 0.1855], ["O", "4i", 0.1642, 0, 0.6092], ["O", "4i", 0.1733, 0, 0.0635], ["O", "4i", 0.4963, 0, 0.7562]], "relaxed_in": "r²SCAN", "starting_structure": "a measured one from the Crystallography Open Database"}, "values": {"host_band_gap_eV": 4.21, "stable_charges": [3, 1, 0, -1], "further_charges_may_be_stable": true, "transition_levels": [{"charges": "+3/+1", "above_valence_band_eV": 1.69, "below_conduction_band_eV": 2.52}, {"charges": "+1/0", "above_valence_band_eV": 2.09, "below_conduction_band_eV": 2.12}, {"charges": "0/-1", "above_valence_band_eV": 4.06, "below_conduction_band_eV": 0.15}], "capture_of_a_carrier": {"charge_before": 1, "captures": "electron", "zero_phonon_line_eV": 2.12, "relaxation_energy_eV": 1.54, "mean_phonon_energy_meV": 102, "huang_rhys_factor": 15.1, "classical_barrier_to_nonradiative_capture_eV": 0.05, "emission_peak_if_radiative_eV": null, "emission_width_at_300_K_eV": null}}, "ground_state": {"method": "r²SCAN", "program": "our DFT code", "energy_above_hull_meV_per_atom": 0, "magnetic_order": "none"}, "notes_on_the_results": {"notes": ["VASP then relaxed the perfect cell and eight of the defect's structures in HSE06, on the same lattice. The perfect cell's atoms moved by up to 0.01 Å, which gained 0.03 eV, and the defect's structures were given the same moves beforehand. The valence-band top is the perfect cell's highest level, moved by r²SCAN's step from its k-point to the true top. The gap of 4.21 eV is HSE06's by our DFT code on r²SCAN's structure, plus the 0.03 eV by which relaxing widened it at the cell's k-point.", "With r²SCAN, VASP also relaxed the states that are stable or nearly so in a larger supercell, of 160 atoms whose images lie 12.2 Å apart, and corrected them likewise. That changed their energies by +0.12 eV at +3, +0.24 eV at +2, +0.03 eV at +1, −0.01 eV at 0, 0.00 eV at −1 and +0.12 eV at −3. HSE06 wasn't run in that cell, and its energies at those charges are given the same changes. A still larger cell might move a level by up to as much again, either way.", "As the Fermi level rises through the gap, the defect's charge goes from +3 to +1, then 0, then −1. (+3/+1) lies 1.69 eV above the valence-band top and 2.52 eV below the conduction-band bottom. It takes more than one electron at once, but there the charge +2 lies 0.09 eV higher, so near that a negative U isn't shown. (+1/0) lies 2.09 eV above the valence-band top and 2.12 eV below the conduction-band bottom. (0/−1) lies 4.06 eV above the valence-band top and 0.15 eV below the conduction-band bottom.", "Counting from the valence-band top, the study from r²SCAN's energies, in HSE06's gap of 4.18 eV on r²SCAN's structure, has (+3/+2) at 1.49 eV; (+2/+1) at 1.61 eV; (+1/0) at 2.13 eV; (0/−1) at 3.84 eV.", "At a charge of −1, it has 1 O at 1.45 Å, and one O atom has moved 1.5 Å away from it. At a charge of 0, with one unpaired electron and 90% of the atoms' spin on one N and one O, it has 1 O at 1.33 Å, and one O atom has moved 0.9 Å away from it. At a charge of +1, with two unpaired electrons and 82% of the atoms' spin on one N and one O, it has 1 O at 1.23 Å, and one O atom has moved 0.8 Å away from it. At a charge of +3, it has 2 O at 1.20 to 1.33 Å, and one Ga atom has moved 1.1 Å away from it.", "At a charge of −3 it can rearrange, but the best such structure that was found misses being stable by 0.35 eV where it comes nearest: it has 3 Ga at 1.80 to 1.84 Å, and one O atom has moved 3.1 Å away from it.", "The defect's own relaxation in HSE06 gained 0.15 eV at +3, 0.08 eV at +2, 0.02 eV at +1, 0.02 eV at 0, 0.06 eV at −1, 0.47 eV at −2 and 0.02 eV at −3.", "At a charge of +1 the defect can capture an electron from the conduction-band bottom, which frees 2.12 eV. The atoms then move, by 2.7 amu^½ Å in mass-weighted distance, and give 1.54 eV to phonons, so the emission peaks at 0.58 eV. Of that relaxation, 0.37 eV is the correction for the cell's size, mostly for the ions' polarisation beyond it. The motion and its forces are only those within the cell. By the forces that set off that motion, the phonons' mean energy is 102 meV, and so the Huang–Rhys factor is 15. That makes the band 0.93 eV wide at half its height in the cold, and 0.95 eV at 300 K. The two states' parabolas cross 0.05 eV up, which is the classical barrier to capture without light. Any error in HSE06's gap passes into these energies. Stiff modes rule the phonons' mean energy, so the Huang–Rhys factor is a lower bound. By these energies so much of what the capture frees goes to phonons that it would hardly give light, so its peak and width are only for information. In our one test, HSE06 put the emission of C in GaN 0.6 eV too low.", "HSE06 often makes so wide a gap too narrow, by a few tenths of an eV or, in the widest, by over 2 eV, so levels may lie further from one edge or both than is given, and one just inside the true gap may be missed.", "The functionals r²SCAN, HSE06 and DD-RSH-CAM agree that this defect can turn positive (a donor level) or negative (an acceptor level), but not on its charges: in r²SCAN it is stable at a charge of +3, +2, +1, 0 and −1; in HSE06 at +3, +1, 0 and −1; in DD-RSH-CAM at +3, +1, 0 and −3. A level counts here however deep it is, and needn't dope the crystal. Further charges may be stable in each. Of the levels that can be compared, (+1/0) differs most: r²SCAN, HSE06 and DD-RSH-CAM put it 51%, 50% and 57% of the way up their gaps, and differ by 7% of the gap. These results aren't independent: each hybrid starts from r²SCAN's structures and spins and tries no other charge, and r²SCAN takes HSE06's band edges.", "Across a series of dopants between the atoms in this crystal, r²SCAN, HSE06 and DD-RSH-CAM mostly agree on the trend of the levels that all three give as values. Among 9 dopants, 30 pairs of those levels have the same charges and lie at least 5% of the gap apart in some functional, and all three put 28 of these pairs in the same order. That leaves out any level that one of them doesn't settle, on which they may agree less. On whether a dopant can turn positive, negative, both or neither anywhere in the gap, they agree for 9 of the 9 whose stable charges all three give."]}, "run_times": {"this_property": ["Our DFT code, r²SCAN single point (10 atoms, 96 k-points): 14 s on 4 vCPUs (Intel Xeon).", "Our DFT code, HSE06 single point with band energies (10 atoms, 72 k-points, bands at 5 k-points): 32 s on 16 vCPUs (Intel Xeon).", "Our DFT code, r²SCAN single point with band energies (10 atoms, 200 k-points, bands at 4 k-points): 5 s on 4 vCPUs (Intel Xeon).", "Our DFT code, r²SCAN DFPT Γ-point phonons, permittivity and Born charges with their ground state (10 atoms, 96 k-points, further k-points of its own for the field's response): 20 s on 16 vCPUs (Intel Xeon).", "pydefect, finite-size charge corrections, 80 runs: 1 to 4 s each on 4 vCPUs, summing to 2.9 min.", "Its runs, timed or not, include those on the perfect crystal, and the semilocal search for the defect's structures."]}}